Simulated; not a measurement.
{"formula": "Ra4CaCu2O6(CO3)", "space_group": "Amm2", "property": "magnetic ground state among collinear orders", "method": {"name": "r²SCAN+U (U = 3 eV on Cu)", "program": "dft", "known_error": "It can choose the wrong order, or give one to a crystal that really has none, and on three antiferromagnets of divalent Cu in our tests, r²SCAN with a U made the strongest coupling 1.3 to 1.9 times the measured one."}, "notes": ["The values leave out spin–orbit coupling.", "Nearly all the compounds of Ra from which the hull is built are copies of like elements' compounds, so a missing competing phase is likelier than usual.", "In our tests on oxides, the gap in r²SCAN with a U missed measured ones by 0.5 eV on average, and was about as often too wide as too narrow."], "caution": "Some of these results are doubtful; see the notes after them.", "values": {"magnetic_order": "none", "kind_of_order_is_decided_in_this_method": true, "net_moment_μB_per_formula_unit": 0.0}, "structure": {"cell": {"a": 8.319, "b": 8.179, "c": 8.406}, "sites": [["Ra", "8f", 0.2372, 0.2471, 0], ["Ca", "2a", 0, 0, 0.2545], ["Cu", "2a", 0, 0, 0.7507], ["Cu", "2b", 0.5, 0, 0.2645], ["C", "2b", 0.5, 0, 0.7803], ["O", "2a", 0, 0, 0.53], ["O", "2a", 0, 0, 0.9736], ["O", "2b", 0.5, 0, 0.9343], ["O", "4c", 0.2812, 0, 0.2621], ["O", "4c", 0.3647, 0, 0.706], ["O", "4d", 0, 0.2246, 0.7508]], "relaxed_in": "r²SCAN+U (U = 3 eV on Cu)", "starting_structure": "a guess, made by putting other elements into another crystal's structure, with its cell estimated from like compounds, by learned potentials and a fit to DFT's volumes"}, "ground_state": {"method": "r²SCAN+U", "program": "dft", "energy_above_hull_meV_per_atom": 0}, "notes_on_the_results": {"notes": ["No moments survive from a start with parallel spins."]}}